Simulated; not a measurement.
{"material": "amorphous SiO₂/largely crystalline HfO₂ with an oxide layer of 75% La and 25% Nb", "family": "dipole layers between amorphous silica and largely crystalline hafnia", "design": {"dopant": "Nb", "codopant": "La", "share": 75}, "added_cations_1e14_per_cm2": {"La": 5.44, "Nb": 1.81}, "method": "Learned potentials made this structure. NEP89 quenched the two films, and PET-MAD relaxed them, and then, with every mass set to 25 u, melted the middle of the stack at 5000 K, held it at 3200 K for 4.5 ps, cooled it to 1400 K in 9 ps and then to 100 K, and relaxed it. r²SCAN at 500 eV (PAW, Γ point, dipole correction) then relaxed it for up to 12 steps, towards 0.12 eV/Å. Atoms tagged 0 stayed where the potentials put them, and those tagged 2 moved as one body. The undoped stacks' and crystalline oxides' values were calculated beforehand in the DFT code, with the same PAW files. A threshold shift is the vacuum step of a blank, which is the same stack with a layer of HfO₂, less this stack's.", "check_against_measurements": "This method missed its check: for six elements, differences between mean shifts were 0.32 V off, where 0.25 was allowed and predicting no change gives 0.44. That supports a large change's direction, and not its size. The other quantities are unchecked. No measured shift was compared for Nb.", "limits": "There is no silicon channel, gate metal or fixed charge, and the layer was put at the interface by hand. The potentials have no explicit long-range electrostatics. PET-MAD's energies favour large dipoles more than r²SCAN's do, so it probably exaggerates differences between layers. The slab's free faces can set its gap. The melt's height is fixed by an assumed volume for each oxide, which the added thickness mostly repeats.", "note": "This is one small glass. Its step scatters from glass to glass by 0.6 to 1.2 V, depending on the layer, so only the mean of many is a prediction. A state's shares are as the DFT code divides it among the atoms, and another division would give other shares.", "zero_of_the_shifts": "The blank only adds HfO₂ to HfO₂, which should shift nothing, yet its vacuum step lies 0.26 ± 0.05 V from that of the stack with no layer, for an unknown cause. So the zero of these shifts is unsure by about that much, and those from the blank were mostly more negative than the measured ones.", "threshold_shift_of_all_cells_V": {"mean": -0.548, "standard_error": 0.065, "cells": 128, "mean_from_the_stack_with_no_layer": -0.283}, "r2SCAN": {"vacuum_step_hafnia_less_silica_eV": -1.467, "slab_gap_eV": 1.92, "highest_filled_state_shares": {"O": 0.95, "Si": 0.05, "Hf": 0.0, "Nb": 0.0, "La": 0.0}, "lowest_empty_state_shares": {"O": 0.32, "Si": 0.0, "Hf": 0.07, "Nb": 0.57, "La": 0.04}, "threshold_shift_V": -0.151, "largest_force_left_eV_per_angstrom": 0.694, "dopants": {"La": {"effective_coordination_number": 4.92, "oxygen_bond_angstrom": 2.403, "share_of_its_oxygens_on_Si": 0.47, "share_of_its_oxygens_on_Hf": 0.53}, "Nb": {"effective_coordination_number": 4.96, "oxygen_bond_angstrom": 1.945, "share_of_its_oxygens_on_Si": 0.0, "share_of_its_oxygens_on_Hf": 0.91}}, "Si_O_Si_bridges": 42, "oxygens_on_one_Si": 12, "O_O_bonds": 0}, "structure_from_the_learned_potentials": {"cell_angstrom": [10.5, 10.5, 30.0], "elements": "O O O O Si O Si O O O O O Si O O Si Si Si O Si Si O O O Si O Si O O Si O O O Si O O O O O Si Si O O Si O O O O O Si Si O O O O O O Si Si O Si O O O Si Si O O Si O O Si O O Hf Hf O O O O O O O O O Hf Hf O Hf O Hf Hf Hf Hf O O Hf O Hf O O O O O O O O Hf Hf O Hf Hf Hf O O O Hf O O O O O O Hf O Hf O O O O O O Hf Hf O O O Hf O O O O Hf Hf Nb La O O O La O La O La O Nb O La O O O O O O La O", "tags": "1011000011011110101110010000111011011111000100010111010000001110010100101121121211222112121112222122121112122222112222212112111112122121111222121111111111111111111111", "positions_angstrom": [[6.803, 7.345, 12.63], [8.443, 6.073, 8.024], [5.174, 6.274, 10.742], [5.271, 9.876, 12.076], [9.724, 2.888, 8.505], [2.887, 0.908, 8.21], [4.263, 3.494, 7.177], [10.034, 6.24, 6.014], [0.937, 9.482, 10.196], [2.374, 10.373, 12.327], [4.219, 4.968, 6.51], [8.936, 5.942, 10.781], [3.481, 1.768, 9.421], [4.208, 8.635, 9.945], [1.751, 7.59, 13.316], [7.697, 0.242, 6.035], [4.15, 4.307, 13.995], [8.454, 5.959, 6.39], [8.161, 1.568, 12.291], [2.724, 6.539, 12.561], [5.58, 6.419, 12.337], [3.634, 6.554, 8.372], [2.22, 6.694, 6.208], [0.126, 1.0, 11.782], [1.938, 1.7, 7.123], [7.77, 4.581, 5.8], [6.352, 8.117, 6.294], [4.83, 7.526, 6.15], [7.381, 4.126, 9.643], [5.112, 9.89, 10.493], [9.954, 3.521, 11.773], [3.028, 2.708, 6.421], [8.924, 8.862, 9.312], [8.551, 5.133, 9.385], [8.655, 2.882, 7.318], [9.299, 1.863, 9.734], [8.168, 4.81, 13.158], [4.3, 4.419, 15.65], [2.236, 1.645, 10.512], [9.383, 2.044, 11.34], [7.491, 9.409, 8.678], [9.236, 10.458, 5.591], [0.541, 7.594, 8.109], [1.435, 0.263, 11.09], [6.641, 9.567, 5.562], [3.904, 3.24, 8.77], [10.012, 4.357, 9.14], [6.685, 9.732, 10.041], [6.643, 8.289, 7.877], [3.936, 7.004, 9.926], [9.334, 5.048, 12.088], [4.201, 7.186, 12.959], [7.672, 0.173, 7.669], [0.058, 6.912, 15.221], [0.144, 10.117, 7.876], [0.609, 8.67, 5.707], [5.844, 3.1, 7.006], [0.024, 8.908, 8.957], [0.727, 7.261, 6.508], [7.322, 1.73, 5.483], [0.129, 7.272, 13.616], [2.82, 5.06, 13.303], [2.661, 6.61, 10.931], [1.306, 0.767, 5.951], [0.179, 10.134, 6.246], [3.256, 4.003, 16.912], [0.671, 2.4, 7.924], [9.659, 8.448, 13.216], [3.73, 6.478, 6.775], [7.495, 7.1, 5.748], [4.695, 0.874, 9.992], [7.357, 3.101, 6.389], [9.465, 7.332, 18.951], [2.786, 8.352, 15.954], [7.398, 7.172, 24.089], [0.33, 5.526, 19.453], [0.057, 5.884, 12.769], [8.546, 1.922, 24.517], [2.082, 0.365, 18.495], [8.872, 3.673, 22.704], [9.849, 0.065, 19.099], [1.987, 5.491, 20.702], [3.296, 5.418, 24.515], [0.898, 3.669, 22.511], [0.859, 8.921, 24.47], [3.559, 0.197, 20.215], [8.379, 0.336, 20.44], [8.547, 8.92, 24.517], [0.584, 1.718, 19.344], [6.147, 3.674, 22.505], [0.342, 3.701, 16.425], [2.974, 3.708, 20.394], [0.417, 8.874, 19.256], [7.398, 3.672, 24.091], [3.302, 8.926, 24.514], [6.106, 8.923, 24.458], [4.738, 8.924, 22.984], [6.342, 8.419, 17.246], [9.99, 8.922, 22.995], [3.301, 1.922, 24.513], [7.428, 1.764, 19.479], [3.617, 3.672, 22.696], [2.106, 9.048, 20.385], [9.796, 1.822, 20.882], [0.715, 8.978, 17.241], [3.622, 7.173, 22.704], [4.474, 5.262, 20.867], [4.737, 1.924, 22.984], [7.401, 0.171, 24.09], [0.857, 1.924, 24.472], [9.989, 1.923, 22.996], [2.151, 3.671, 24.094], [1.406, 7.118, 16.652], [7.91, 0.282, 17.246], [8.87, 7.175, 22.699], [6.101, 5.423, 24.461], [2.151, 7.172, 24.095], [6.148, 7.171, 22.503], [0.9, 7.175, 22.51], [4.915, 10.212, 18.739], [3.621, 0.175, 22.697], [1.139, 3.688, 19.205], [1.542, 7.076, 18.83], [2.156, 0.172, 24.096], [1.596, 0.375, 15.104], [8.27, 7.326, 20.588], [10.197, 5.376, 17.498], [4.618, 2.058, 20.774], [6.836, 6.637, 19.375], [0.854, 5.426, 24.462], [0.367, 3.393, 14.546], [8.544, 5.425, 24.514], [4.735, 5.422, 22.986], [3.109, 7.205, 20.465], [6.105, 1.925, 24.458], [10.092, 2.244, 17.6], [4.072, 0.069, 16.161], [6.181, 10.467, 16.405], [7.437, 4.163, 18.217], [8.874, 0.172, 22.705], [0.9, 0.171, 22.515], [6.149, 0.171, 22.504], [7.985, 2.281, 17.408], [9.985, 5.425, 22.99], [2.286, 10.198, 16.606], [1.752, 2.251, 13.411], [9.647, 8.888, 20.945], [6.424, 2.008, 16.113], [3.853, 3.877, 18.449], [7.999, 5.981, 17.168], [7.217, 9.111, 20.146], [6.297, 3.823, 20.101], [4.532, 8.852, 20.885], [7.266, 3.03, 14.015], [2.146, 5.222, 16.754], [5.708, 8.431, 18.982], [4.062, 2.762, 13.62], [7.7, 9.436, 12.61], [5.461, 4.997, 13.252], [2.273, 2.762, 16.54], [9.404, 5.543, 20.842], [2.214, 1.786, 20.563], [4.215, 7.292, 18.836], [6.349, 9.939, 14.547], [3.908, 9.494, 13.833], [8.626, 3.662, 15.955]]}, "structure_after_r2SCAN": {"cell_angstrom": [10.5, 10.5, 30.0], "elements": "O O O O Si O Si O O O O O Si O O Si Si Si O Si Si O O O Si O Si O O Si O O O Si O O O O O Si Si O O Si O O O O O Si Si O O O O O O Si Si O Si O O O Si Si O O Si O O Si O O Hf Hf O O O O O O O O O Hf Hf O Hf O Hf Hf Hf Hf O O Hf O Hf O O O O O O O O Hf Hf O Hf Hf Hf O O O Hf O O O O O O Hf O Hf O O O O O O Hf Hf O O O Hf O O O O Hf Hf Nb La O O O La O La O La O Nb O La O O O O O O La O", "tags": "1011000011011110101110010000111011011111000100010111010000001110010100101121121211222112121112222122121112122222112222212112111112122121111222121111111111111111111111", "positions_angstrom": [[6.484, 7.621, 13.163], [8.443, 6.073, 8.024], [5.142, 6.574, 10.875], [5.142, 9.868, 11.987], [9.724, 2.888, 8.505], [2.887, 0.908, 8.21], [4.263, 3.494, 7.177], [10.034, 6.24, 6.014], [0.9, 9.535, 10.212], [2.204, 10.531, 12.401], [4.219, 4.968, 6.51], [8.942, 6.081, 10.638], [3.433, 1.796, 9.42], [4.151, 8.756, 9.769], [1.425, 7.727, 13.12], [7.697, 0.242, 6.035], [3.801, 4.538, 13.937], [8.454, 5.959, 6.39], [7.964, 1.651, 12.144], [2.495, 6.745, 12.438], [5.379, 6.696, 12.514], [3.634, 6.554, 8.372], [2.22, 6.694, 6.208], [-0.002, 1.133, 11.733], [1.938, 1.7, 7.123], [7.77, 4.581, 5.8], [6.352, 8.117, 6.294], [4.83, 7.526, 6.15], [7.446, 4.101, 9.717], [5.068, 9.946, 10.401], [9.764, 3.619, 11.748], [3.028, 2.708, 6.421], [8.918, 8.863, 9.279], [8.549, 5.139, 9.352], [8.655, 2.882, 7.318], [9.248, 1.855, 9.682], [7.669, 4.949, 12.719], [3.699, 4.708, 15.554], [2.168, 1.687, 10.486], [9.229, 2.138, 11.262], [7.491, 9.409, 8.678], [9.236, 10.458, 5.591], [0.541, 7.594, 8.109], [1.317, 0.346, 11.104], [6.641, 9.567, 5.562], [3.904, 3.24, 8.77], [10.012, 4.357, 9.14], [6.656, 9.773, 10.021], [6.643, 8.289, 7.877], [3.91, 7.131, 9.887], [9.07, 5.152, 11.967], [3.909, 7.398, 12.976], [7.672, 0.173, 7.669], [-0.46, 7.509, 14.989], [0.144, 10.117, 7.876], [0.609, 8.67, 5.707], [5.844, 3.1, 7.006], [0.024, 8.908, 8.957], [0.727, 7.261, 6.508], [7.322, 1.73, 5.483], [-0.213, 7.53, 13.356], [2.534, 5.241, 13.107], [2.576, 6.784, 10.815], [1.306, 0.767, 5.951], [0.179, 10.134, 6.246], [2.603, 4.542, 16.793], [0.671, 2.4, 7.924], [9.457, 8.705, 12.688], [3.73, 6.478, 6.775], [7.495, 7.1, 5.748], [4.676, 0.958, 10.002], [7.357, 3.101, 6.389], [8.896, 8.101, 18.582], [2.33, 8.953, 15.709], [6.809, 7.941, 23.733], [-0.262, 6.241, 19.148], [-0.353, 5.992, 12.853], [7.957, 2.691, 24.161], [1.544, 0.939, 18.218], [8.283, 4.442, 22.348], [9.381, 0.764, 18.589], [1.362, 6.243, 20.436], [2.707, 6.188, 24.158], [0.309, 4.438, 22.155], [0.27, 9.69, 24.114], [3.025, 0.949, 19.907], [7.719, 1.193, 19.654], [7.958, 9.689, 24.161], [0.066, 2.424, 18.966], [5.558, 4.443, 22.148], [-0.276, 4.368, 16.096], [2.313, 4.42, 20.193], [-0.076, 9.608, 18.942], [6.809, 4.441, 23.734], [2.713, 9.695, 24.157], [5.516, 9.692, 24.102], [4.149, 9.693, 22.628], [5.867, 9.162, 17.011], [9.4, 9.692, 22.639], [2.712, 2.692, 24.157], [6.944, 3.003, 19.235], [3.028, 4.441, 22.34], [1.566, 9.751, 20.125], [9.242, 2.456, 20.448], [0.214, 9.596, 16.891], [3.033, 7.942, 22.348], [3.838, 6.099, 20.554], [4.148, 2.693, 22.628], [6.812, 0.94, 23.734], [0.268, 2.693, 24.116], [9.4, 2.692, 22.64], [1.562, 4.44, 23.738], [0.923, 7.743, 16.386], [7.108, 1.171, 17.603], [8.281, 7.944, 22.343], [5.512, 6.192, 24.105], [1.562, 7.941, 23.739], [5.559, 7.94, 22.146], [0.311, 7.944, 22.154], [4.358, 10.954, 18.38], [3.032, 0.944, 22.341], [0.534, 4.418, 18.998], [0.997, 7.765, 18.523], [1.567, 0.941, 23.74], [0.89, 1.019, 14.976], [7.756, 8.142, 20.264], [9.614, 6.073, 17.208], [4.026, 2.804, 20.447], [6.258, 7.415, 19.106], [0.264, 6.196, 24.106], [0.105, 3.832, 14.33], [7.954, 6.194, 24.158], [4.146, 6.191, 22.63], [2.515, 7.901, 20.156], [5.516, 2.694, 24.101], [9.394, 3.054, 17.387], [3.566, 0.725, 15.794], [5.582, 11.217, 16.378], [6.599, 5.113, 17.592], [8.285, 0.941, 22.348], [0.311, 0.94, 22.159], [5.56, 0.94, 22.148], [7.357, 3.269, 17.153], [9.396, 6.194, 22.634], [1.764, 10.822, 16.335], [1.41, 2.64, 13.169], [9.138, 9.646, 20.561], [5.972, 2.636, 15.852], [3.255, 4.589, 18.295], [7.495, 6.95, 16.764], [6.64, 9.869, 19.887], [5.641, 4.791, 19.702], [3.998, 9.601, 20.518], [6.791, 3.206, 13.619], [1.583, 5.801, 16.462], [5.145, 9.113, 18.753], [3.82, 3.01, 13.503], [7.468, 9.732, 12.678], [5.163, 5.255, 13.353], [1.58, 3.293, 16.642], [8.79, 6.303, 20.493], [1.635, 2.478, 20.243], [3.652, 8.009, 18.515], [6.071, 10.596, 14.547], [3.807, 9.733, 13.824], [8.164, 4.323, 15.563]]}, "run_times": ["melt and quench of 2 cells with the learned potential PET-MAD, 64 runs (166 atoms): 2,450 to 6,468 s each on 4 vCPUs (AMD EPYC, Intel Xeon).", "r²SCAN relaxation, 128 runs (166 atoms): 124 to 1,191 s each on 16 vCPUs (AMD EPYC, Intel Xeon).", "HSE06 single point, 4 runs (166 atoms): 526 to 824 s each on 16 vCPUs (AMD EPYC, Intel Xeon)."]}